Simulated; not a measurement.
{"formula": "ZnWO4", "space_group": "P2/c", "property": "sound speeds, the Debye temperature, and rough estimates of the thermal conductivity", "method": {"name": "Christoffel's equation for sound, starting from the crystal as relaxed in r²SCAN+D4", "program": "dft", "run_in": "r²SCAN+D4", "by_quantity": ["Debye temperature, longitudinal speed of sound, transverse speed of sound: r²SCAN+D4, from the elastic constants"], "in_general": "The elastic constants, from strained cells in the ground state's own method, give the speeds and the Debye temperature. Cahill's model gives the conductivity of a glass, and Slack's formula a rough one for the crystal, with no scattering calculated and the anharmonicity guessed from Poisson's ratio. In our test on 51 measured crystals, with r²SCAN's elastic constants, Slack's was typically off by a factor of 2.6, either way. The ground state's own program gives the stresses. Our own scripts fit the elastic constants to them, and apply the published formulas."}, "values": {"longitudinal_sound_speed_of_a_polycrystal_in_km/s": 5.52, "shear_sound_speed_of_a_polycrystal_in_km/s": 2.7, "Debye_mean_of_the_sound_speeds_in_km/s": 3.01, "highest_sound_speed_in_any_direction_in_km/s": 6.25, "lowest_sound_speed_in_any_direction_in_km/s": 1.9, "acoustic_impedance_of_a_polycrystal_in_MRayl": 44.1, "Debye_temperature_from_the_elastic_constants_in_K": 404, "least_lattice_thermal_conductivity_at_300_K_by_Cahill's_model_in_W/(m_K)": 1.07, "lattice_thermal_conductivity_at_300_K_by_Slack's_formula_in_W/(m_K)": 3.4}, "structure": {"cell": {"a": 4.661, "b": 5.705, "c": 4.904, "beta": 90.49}, "sites": [["Zn", "2e", 0, 0.1789, 0.25], ["W", "2f", 0.5, 0.6833, 0.25], ["O", "4g", 0.2436, 0.1231, 0.5968], ["O", "4g", 0.2826, 0.3941, 0.0638]], "relaxed_in": "r²SCAN+D4", "starting_structure": "a measured one from the Crystallography Open Database"}, "notes_on_the_results": {"notes": ["Sound, from the elastic constants by the DFT code's r²SCAN+D4: in a polycrystal 5.52 km/s lengthwise and 2.70 in shear, from a bulk modulus of 166 GPa, a shear modulus of 58.3 GPa and a density of 7.98 g/cm³. Its acoustic impedance is 44.1 MRayl.", "The three waves' speeds in km/s are 5.59, 3.06 and 1.93 along a; 5.31, 2.97 and 1.90 along b; 6.19, 3.07 and 2.96 along c. Over all directions they range from 1.90 to 6.25.", "Debye temperature: 404 K, from a mean speed of 3.01 km/s, which is over the single crystal's directions and weights the slowest waves most.", "Cahill's model gives 1.07 W/(m K) at 300 K for the conductivity that its lattice would have as a glass, which is roughly the least that it could have.", "Slack's formula gives 3.4 W/(m K) at 300 K, for 12 atoms in the primitive cell and a Grüneisen parameter of 2.07, which is only guessed from Poisson's ratio, 0.34. No scattering of phonons was calculated.", "A scan of these strained cells with the program dftd4 found no sharp step in D4."]}, "run_times": {"this_calculation": ["r²SCAN+D4 relaxation in a fixed cell for the elastic constants, 9 runs (12 atoms, 144 k-points): from 12 s (4 steps) to 86 s (7 steps) on 16 vCPUs (Intel Xeon), summing to 6.4 min.", "dftd4, D4 dispersion coefficients under strain (12 atoms): 2 s on 4 vCPUs (AMD EPYC).", "Together these used 1.7 vCPU-hours."]}}